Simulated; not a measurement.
{"formula": "In3AsP2", "space_group": "Cc", "property": "lattice thermal conductivity", "of": {"temperature_K": 600}, "method": {"name": "the phonons' Boltzmann equation with three-phonon, four-phonon and isotope scattering, and wave-like tunnelling between branches, on forces from r²SCAN+rVV10", "program": "The DFT code, phono3py 4.13 and FourPhonon 1.3, with our own scripts for the force constants", "known_error": "In our test of r²SCAN near 300 K on 44 crystals that are bonded in three dimensions, it lay typically 13% above single crystals' measured values and 50% above polycrystals', and one in ten was off by a factor of 2."}, "notes": ["As and P are ordered here on sites with like surroundings, over which a real sample may mix them at random. The conductivity is the ordered model's. Scattering by disorder is left out, so the disordered alloy's may be several times lower, above all where it mixes unlike masses.", "The conductivity is a mean over directions, for the perfect lattice as it is at 0 K, whether or not that survives to this temperature.", "The force constants were fitted to the forces in 142 randomly displaced supercells, with Born charges found by perturbation theory with r²SCAN.", "The strongest bonds set the cubic forces' share, which says little of a loosely held atom.", "The carriers' medians are weighted by the heat that each mode carries, and that of the free path needn't be the product of the other two. These medians follow whichever modes still carry the heat, so more scattering can raise them.", "Branches are counted from the lowest at each wavevector.", "The phonons' mesh has 810 wavevectors, and a listed mode's share of the heat is that of all its equivalent wavevectors together. The modes nearest Γ also stand for the longer waves that the mesh misses, so their shares, and those of the lowest frequencies, depend on the mesh. The four-phonon rates are sampled at random, so the lifetime and share of a mode that is scattered mostly that way can be far off.", "Tunnelling between branches is in the conductivity, and is left out of the shares of the heat and of the medians.", "This cell is nearly made up of copies of a smaller one, whose branches it folds together, so tunnelling's share isn't settled. In our test, on structures that a learned potential relaxed and with its forces, practically pure MgO, Si and AlN in cells of 16 to 64 atoms got 11 to 25% less conductivity than in their own cells, and up to 22% of it counted as tunnelling, against under 1%.", "An element's sites are numbered in the order in which the structure lists them.", "Wavevectors q are in the reciprocal axes of the conventional cell."], "caution": "Some of these results are doubtful; see the notes after them.", "structure": {"cell": {"a": 7.286, "b": 12.624, "c": 7.284, "beta": 109.45}, "sites": [["In", "4a", 0, 0.083, 0], ["In", "4a", 0.0097, 0.2459, 0.5008], ["In", "4a", 0.0118, 0.4124, 0.0086], ["As", "4a", 0.3821, 0.0842, 0.1275], ["P", "4a", 0.3819, 0.2517, 0.6285], ["P", "4a", 0.3825, 0.417, 0.1282]], "relaxed_in": "r²SCAN+rVV10", "starting_structure": "a calculated one from the Alexandria database"}, "values": {"conductivity_W_per_m_K": 12, "conductivity_by_axis_W_per_m_K": {"a": 13, "b": 12, "c": 12}, "principal_conductivities_W_per_m_K": [12, 12, 13], "isotopically_pure_conductivity_W_per_m_K": 12, "conductivity_in_100_nm_grains_W_per_m_K": 4.4, "conductivity_by_axis_within_one_100_nm_grain_W_per_m_K": {"a": 4.5, "b": 4.1, "c": 4.5}, "frequency_below_which_heat_is_carried_in_100_nm_grains_cm-1": {"50%": 50, "90%": 113}, "percent_of_heat_by_the_lowest_three_branches_in_100_nm_grains": 56, "lattice_thermal_diffusivity_mm2_per_s": 7.9, "isochoric_heat_capacity_MJ_per_m3_K": 1.54, "heat_carriers": {"median_free_path_nm": 290, "median_speed_km_per_s": 2.4, "median_lifetime_ps": 120, "percent_of_heat_capacity_that_carries_half_the_heat": 0.63}, "frequency_below_which_heat_is_carried_cm-1": {"50%": 36, "90%": 82}, "percent_of_heat_by_frequency_cm-1": {"0 to 40": 62, "40 to 60": 23, "60 to 80": 5, "80 to 100": 4, "100 to 120": 4, "over 120": 3}, "percent_of_heat_by_branch": {"1": 27, "2": 30, "3": 24, "4": 3, "5": 1, "6": 0, "7 to 36": 14}, "modes_that_carry_the_most_heat": [{"branch": 3, "at": "q = (0, 1/5, 1/9)", "equivalent_wavevectors": 4, "frequency_cm-1": 34, "speed_km_per_s": 4.5, "lifetime_ps": 230, "percent_of_heat": 3.9}, {"branch": 3, "at": "q = (1/9, 1/5, −1/9)", "equivalent_wavevectors": 4, "frequency_cm-1": 40, "speed_km_per_s": 4.7, "lifetime_ps": 190, "percent_of_heat": 3.5}, {"branch": 3, "at": "q = (1/9, 1/5, 0)", "equivalent_wavevectors": 4, "frequency_cm-1": 34, "speed_km_per_s": 4.5, "lifetime_ps": 170, "percent_of_heat": 3.0}, {"branch": 3, "at": "q = (0, 1/5, 0)", "equivalent_wavevectors": 2, "frequency_cm-1": 25, "speed_km_per_s": 4.6, "lifetime_ps": 260, "percent_of_heat": 2.8}, {"branch": 3, "at": "q = (1/9, 0, 0)", "equivalent_wavevectors": 2, "frequency_cm-1": 27, "speed_km_per_s": 4.9, "lifetime_ps": 210, "percent_of_heat": 2.5}, {"branch": 3, "at": "q = (1/9, 0, −1/9)", "equivalent_wavevectors": 2, "frequency_cm-1": 27, "speed_km_per_s": 4.3, "lifetime_ps": 210, "percent_of_heat": 1.9}, {"branch": 3, "at": "q = (0, 0, 1/9)", "equivalent_wavevectors": 2, "frequency_cm-1": 27, "speed_km_per_s": 5.0, "lifetime_ps": 140, "percent_of_heat": 1.7}, {"branch": 2, "at": "q = (1/9, 1/5, 0)", "equivalent_wavevectors": 4, "frequency_cm-1": 21, "speed_km_per_s": 2.8, "lifetime_ps": 190, "percent_of_heat": 1.2}], "heat_capacity_weighted_anharmonic_linewidth_percent_of_frequency": 1.7, "cubic_forces_at_classical_thermal_displacements_percent_of_harmonic": 26, "four_phonon_percent_of_heat_carrying_phonons_scattering": 38, "tunnelling_percent_of_conductivity": null}, "ground_state": {"method": "r²SCAN+rVV10", "program": "dft", "energy_above_hull_meV_per_atom": 2, "magnetic_order": "none"}, "notes_on_the_results": {"notes": ["The direction of the lowest principal value lies along b.", "The conductivity would be 94% higher without four-phonon scattering, and 1% higher in the relaxation-time approximation. The rise without four-phonon scattering is more than those collisions' share suggests, partly since it rests on modes with little other scattering, which are sampled coarsely.", "Our own correction for the longest sound waves, which phono3py's mesh samples poorly, gives 13% of the conductivity.", "The grains' walls are taken to scatter every phonon. The conductivity in grains includes 0.20 W/(m K) of tunnelling, which was calculated again with the walls' scattering added to the modes' widths. The values by axis within one grain include tunnelling.", "By the fitted force constants, the lowest optical mode at Γ is 48 cm⁻¹, moving the atoms mostly along b, with 74% of its kinetic energy on In (28% on In3 and 25% on In2) and 16% on As; and the lowest mode of the waves that double the cell, at q = (0, 0, 1/2), is 41 cm⁻¹, with 74% of its kinetic energy on In (25% on In1 and 25% on In2), 15% on As and 11% on P. A mode can be low because its atoms are heavy, so these shares needn't show which atom is held most loosely.", "A separate calculation of its harmonic spectrum, by frozen waves, found no imaginary mode at its own wavevectors.", "The remaining notes are on the crystal's structure and ground state.", "At its size, the gap in r²SCAN+rVV10 is typically 20 to 40% too narrow, by our tests, and can be under half the real one."]}, "run_times": {"this_property": ["Drawing of randomly displaced supercells: 1 s on 4 vCPUs (Intel Xeon).", "r²SCAN+rVV10 single point, 7 runs: from 3 s (60 atoms, 2×2×2 k-mesh) to 3 s (48 atoms, 12 k-points) on one H100 GPU, summing to 21 s.", "r²SCAN+rVV10 single point, 70 runs: from 6 s (36 atoms, 6 k-points) to 32 s (60 atoms, 12 k-points) on 16 vCPUs, summing to 19 min.", "r²SCAN+rVV10 single point, 69 runs: from 15 s (36 atoms, 6 k-points) to 2.2 min (60 atoms, 2×2×2 k-mesh) on 4 vCPUs, summing to 54 min.", "r²SCAN DFPT permittivity and Born charges with their ground state (12 atoms, 5×5×5 k-mesh, further k-points of its own for the field's response): 3.8 min on 16 vCPUs (Intel Xeon).", "phono3py and FourPhonon, phonon Boltzmann transport with three-phonon scattering and randomly sampled four-phonon processes, after a fit of force constants to given forces (12 atoms, 810 three-phonon q-points): 8.4 min on 16 vCPUs (AMD EPYC).", "Together these used 12 vCPU-hours and 21 s of an H100."]}}